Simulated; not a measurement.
{"material": "amorphous Al₀.₉In₀.₁O₁.₂₉N₀.₁₄ on GaN", "family": "amorphous insulators on GaN and silicon carbide", "design": {"channel": "GaN", "host": "Al", "guest": "In", "share": 0.1, "nitrogen": 0.1}, "what": "one cell of amorphous Al₀.₉In₀.₁O₁.₂₉N₀.₁₄", "formula": "Al46In5N7O66", "method": "Quenched from the melt with the learned potential PET-MAD, which also gave the vibrations, and relaxed with its cell in r²SCAN (our DFT code). The gap with vibrations is from one snapshot, so its difference from the gap at rest is noisy. A gap is at Γ. It passes over one filled level for every 20 anions, and up to as many empty ones that are spread over fewer than ten atoms. The optical permittivity is from r²SCAN in VASP.", "check_against_measurements": {"summary": "Barriers for holes were compared with 18 photoemission values from three groups, mostly of simple oxides on GaN. A change of insulator within one group's values was 0.63 eV off, against 1.03 eV for predicting no change, but among the metal oxides alone it was hardly better than predicting no change. Barriers for electrons failed the same check (1.6 eV off, no better than no change), and oxynitrides, the interface's own dipole and the other properties are unchecked.", "properties": {"barrier for holes": {"bar": "missed, with an error in a change of 0.63 eV, where 0.5 was allowed and predicting no change gives 1.03", "least_change_taken_as_resolved": "0.65 eV"}}, "failed": {"barrier for electrons": "an error in a change of 1.63 eV, against a bar of 0.50 and 1.60 for predicting no change"}}, "known_limit": "Against 12 measured cases on GaN and SiC, ten of this method's conduction edges were within about 0.8 eV, as often high as low. MgO's was about 3 eV too low, and that of an oxide of Al and Ti 1.5 eV too high. So a change in the barrier for electrons between insulators was no better than predicting none.", "caveats": ["By our own rule, a cell is partly crystallised if its cations' strongest Bragg peak is over half a perfect crystal's. Glassy ones have 0.15 to 0.4 of it, and some lie between.", "The hybrid's gaps of these glasses can miss those of real films by about 2 eV either way. Silica's is 9.9 eV against a measured 8.9 (Afanas'ev and Stesmans, 2000), and MgO's barriers on GaN are 2.3 eV for holes and 0.1 for electrons, against a measured 1.2 and 2.8 (Supardan and colleagues, 2019)."], "quench_ps": 14.7, "partly_crystallised": false, "gap_ev": {"r2scan": 2.941, "hse06": 3.975, "dielectric_dependent_pbe0": 5.541, "dielectric_dependent_pbe0_with_vibrations": 5.333}, "cations": {"Al": {"anions_around": 4.326, "median_bond_angstrom": 1.807}, "In": {"anions_around": 4.8, "median_bond_angstrom": 2.197}}, "largest_force_left_ev_angstrom": 0.032, "structure_from_learned_potential": {"lattice_angstrom": [[11.485, 0.0, 0.0], [0.0, 11.485, 0.0], [0.0, 0.0, 11.485]], "sites_fractional": [["O", 0.5864, 0.716, 0.5912], ["In", 0.9731, 0.5643, 0.5398], ["N", 0.8288, 0.9049, 0.3306], ["Al", 0.6309, 0.2307, 0.8895], ["Al", 0.7543, 0.4207, 0.749], ["Al", 0.7243, 0.0271, 0.0887], ["Al", 0.3141, 0.4823, 0.207], ["O", 0.6448, 0.9102, 0.1641], ["O", 0.3109, 0.3214, 0.1887], ["O", 0.7615, 0.1554, 0.4779], ["Al", 0.083, 0.9284, 0.8413], ["Al", 0.4702, 0.2302, 0.5412], ["Al", 0.4398, 0.076, 0.3481], ["Al", 0.9206, 0.7331, 0.8098], ["O", 0.6077, 0.4223, 0.6858], ["O", 0.7638, 0.0566, 0.7432], ["Al", 0.6708, 0.8144, 0.6622], ["O", 0.5083, 0.3333, 0.8887], ["Al", 0.022, 0.0437, 0.6112], ["O", 0.9424, 0.1589, 0.9333], ["O", 0.0627, 0.9982, 0.1867], ["Al", 0.8778, 0.2975, 0.9528], ["Al", 0.6713, 0.8871, 0.3115], ["In", 0.1121, 0.7272, 0.0684], ["Al", 0.3483, 0.2891, 0.8268], ["Al", 0.1416, 0.3702, 0.4469], ["Al", 0.9307, 0.9174, 0.2112], ["Al", 0.344, 0.7322, 0.1066], ["O", 0.3958, 0.7664, 0.7235], ["O", 0.6301, 0.7381, 0.34], ["O", 0.3419, 0.0235, 0.7139], ["O", 0.2472, 0.8516, 0.1144], ["Al", 0.2263, 0.1419, 0.432], ["O", 0.5739, 0.1239, 0.5958], ["O", 0.4254, 0.5551, 0.5641], ["O", 0.1611, 0.0667, 0.557], ["O", 0.6857, 0.5191, 0.8581], ["Al", 0.2937, 0.542, 0.9285], ["O", 0.4332, 0.5583, 0.833], ["N", 0.2912, 0.0755, 0.2773], ["N", 0.383, 0.6955, 0.3943], ["O", 0.9904, 0.0152, 0.7591], ["Al", 0.197, 0.1607, 0.944], ["Al", 0.4438, 0.7071, 0.8521], ["Al", 0.6689, 0.1405, 0.3529], ["Al", 0.5483, 0.3641, 0.3068], ["O", 0.8283, 0.3315, 0.0944], ["Al", 0.6954, 0.2609, 0.1461], ["O", 0.3278, 0.8446, 0.5378], ["O", 0.3402, 0.2198, 0.9708], ["O", 0.5487, 0.3179, 0.1387], ["O", 0.1249, 0.1929, 0.0812], ["O", 0.5559, 0.1073, 0.8406], ["O", 0.3612, 0.4702, 0.048], ["O", 0.5798, 0.0002, 0.3705], ["Al", 0.8883, 0.1391, 0.7842], ["O", 0.1656, 0.8603, 0.3425], ["Al", 0.436, 0.7181, 0.5605], ["Al", 0.0155, 0.0734, 0.0535], ["Al", 0.2461, 0.77, 0.4256], ["O", 0.2308, 0.2684, 0.5365], ["O", 0.8781, 0.0015, 0.0883], ["O", 0.1371, 0.6956, 0.5095], ["O", 0.1339, 0.0177, 0.9525], ["O", 0.8023, 0.5934, 0.2684], ["O", 0.2527, 0.6259, 0.1717], ["Al", 0.4872, 0.0674, 0.7111], ["O", 0.5079, 0.361, 0.4764], ["O", 0.9896, 0.3912, 0.896], ["O", 0.4914, 0.7379, 0.1455], ["O", 0.1607, 0.8634, 0.7217], ["O", 0.1358, 0.5839, 0.9509], ["O", 0.0127, 0.8113, 0.9055], ["Al", 0.2025, 0.9474, 0.2297], ["O", 0.8837, 0.6129, 0.8937], ["O", 0.4062, 0.2301, 0.6889], ["O", 0.5778, 0.7346, 0.9168], ["Al", 0.3662, 0.5361, 0.4205], ["Al", 0.4992, 0.6664, 0.2881], ["O", 0.7678, 0.7647, 0.7797], ["O", 0.7473, 0.91, 0.5635], ["Al", 0.413, 0.3245, 0.066], ["O", 0.683, 0.1657, 0.0169], ["O", 0.9409, 0.1778, 0.6342], ["N", 0.9735, 0.4125, 0.4072], ["O", 0.7415, 0.7031, 0.0535], ["In", 0.1116, 0.3669, 0.7496], ["Al", 0.658, 0.9905, 0.8354], ["Al", 0.7361, 0.6392, 0.3992], ["O", 0.8512, 0.6997, 0.4842], ["Al", 0.5459, 0.466, 0.8211], ["Al", 0.7243, 0.662, 0.9013], ["Al", 0.864, 0.8543, 0.4726], ["Al", 0.6187, 0.8032, 0.0558], ["O", 0.2401, 0.4654, 0.3682], ["N", 0.7735, 0.2838, 0.8287], ["O", 0.9627, 0.7731, 0.159], ["Al", 0.2119, 0.2082, 0.2113], ["Al", 0.8582, 0.6612, 0.1451], ["O", 0.9883, 0.9044, 0.5501], ["O", 0.5775, 0.9265, 0.7219], ["Al", 0.9934, 0.5278, 0.9607], ["O", 0.8565, 0.4418, 0.6407], ["N", 0.1945, 0.2074, 0.7903], ["O", 0.3313, 0.7017, 0.9563], ["In", 0.8754, 0.4248, 0.2511], ["O", 0.5266, 0.2044, 0.3381], ["Al", 0.2584, 0.1563, 0.652], ["Al", 0.5635, 0.4845, 0.5527], ["O", 0.9889, 0.6921, 0.6835], ["O", 0.9518, 0.5433, 0.1063], ["O", 0.6761, 0.5205, 0.4635], ["Al", 0.3068, 0.8809, 0.6805], ["O", 0.1373, 0.2378, 0.3436], ["O", 0.1025, 0.4448, 0.5913], ["Al", 0.078, 0.7896, 0.61], ["Al", 0.7139, 0.0597, 0.5927], ["In", 0.871, 0.3038, 0.5157], ["O", 0.2667, 0.4219, 0.8329], ["N", 0.4627, 0.5038, 0.2875], ["O", 0.7266, 0.1233, 0.2162], ["O", 0.7062, 0.3331, 0.2935], ["O", 0.6822, 0.9303, 0.9668], ["O", 0.377, 0.1174, 0.4854]]}, "structure_after_r2scan": {"lattice_angstrom": [[11.205, 0.188, -0.05], [0.188, 11.59, 0.087], [-0.05, 0.087, 11.597]], "sites_fractional": [["O", 0.593, 0.7236, 0.5826], ["In", 0.9757, 0.5664, 0.5431], ["N", 0.8298, 0.9022, 0.3305], ["Al", 0.63, 0.2272, 0.8875], ["Al", 0.7609, 0.4195, 0.7526], ["Al", 0.7195, 0.0245, 0.0883], ["Al", 0.3137, 0.4832, 0.2048], ["O", 0.6404, 0.909, 0.1645], ["O", 0.3064, 0.3234, 0.1862], ["O", 0.7626, 0.1549, 0.4739], ["Al", 0.0899, 0.9295, 0.8425], ["Al", 0.4661, 0.2308, 0.5409], ["Al", 0.4395, 0.0782, 0.3467], ["Al", 0.9229, 0.7345, 0.8136], ["O", 0.612, 0.422, 0.6869], ["O", 0.7642, 0.0535, 0.7472], ["Al", 0.6706, 0.819, 0.6607], ["O", 0.5065, 0.3337, 0.8839], ["Al", 0.0183, 0.0418, 0.6124], ["O", 0.9445, 0.1562, 0.9336], ["O", 0.0605, 0.999, 0.1869], ["Al", 0.8792, 0.2947, 0.9544], ["Al", 0.6699, 0.883, 0.3102], ["In", 0.1119, 0.7308, 0.0607], ["Al", 0.3456, 0.2905, 0.8254], ["Al", 0.1416, 0.3736, 0.4462], ["Al", 0.9316, 0.9137, 0.211], ["Al", 0.3436, 0.7306, 0.104], ["O", 0.3999, 0.7644, 0.7197], ["O", 0.6293, 0.7362, 0.3406], ["O", 0.3394, 0.0255, 0.7096], ["O", 0.2474, 0.8524, 0.1156], ["Al", 0.2231, 0.1435, 0.4315], ["O", 0.5766, 0.1272, 0.5978], ["O", 0.4315, 0.5555, 0.5602], ["O", 0.1568, 0.0708, 0.556], ["O", 0.6882, 0.5201, 0.8568], ["Al", 0.2914, 0.5418, 0.9255], ["O", 0.4311, 0.5605, 0.834], ["N", 0.2896, 0.0754, 0.277], ["N", 0.3824, 0.6951, 0.3927], ["O", 0.9948, 0.018, 0.7602], ["Al", 0.192, 0.1634, 0.943], ["Al", 0.4403, 0.7075, 0.8521], ["Al", 0.6706, 0.132, 0.3509], ["Al", 0.548, 0.3606, 0.3013], ["O", 0.8303, 0.327, 0.0943], ["Al", 0.6973, 0.2576, 0.1446], ["O", 0.3293, 0.8461, 0.5345], ["O", 0.3373, 0.2226, 0.9694], ["O", 0.5471, 0.3178, 0.1367], ["O", 0.1215, 0.1913, 0.081], ["O", 0.5537, 0.1073, 0.84], ["O", 0.3598, 0.4704, 0.0464], ["O", 0.5799, 0.9984, 0.3693], ["Al", 0.8862, 0.1402, 0.7863], ["O", 0.1608, 0.8632, 0.3415], ["Al", 0.4395, 0.7173, 0.5554], ["Al", 0.0143, 0.0698, 0.0532], ["Al", 0.2438, 0.7727, 0.4261], ["O", 0.2277, 0.2676, 0.5352], ["O", 0.8763, 0.9947, 0.0844], ["O", 0.139, 0.6983, 0.5124], ["O", 0.1392, 0.018, 0.9523], ["O", 0.8049, 0.5936, 0.2753], ["O", 0.2518, 0.627, 0.169], ["Al", 0.4861, 0.0717, 0.7098], ["O", 0.5112, 0.3573, 0.4757], ["O", 0.987, 0.3919, 0.9001], ["O", 0.4927, 0.7349, 0.1451], ["O", 0.1657, 0.8625, 0.7231], ["O", 0.1332, 0.5827, 0.9531], ["O", 0.0176, 0.8138, 0.9049], ["Al", 0.2041, 0.9476, 0.23], ["O", 0.8861, 0.6177, 0.8999], ["O", 0.4026, 0.2296, 0.6881], ["O", 0.5747, 0.7348, 0.9194], ["Al", 0.3661, 0.5378, 0.4183], ["Al", 0.4993, 0.6644, 0.2869], ["O", 0.766, 0.7675, 0.7821], ["O", 0.7491, 0.9146, 0.5653], ["Al", 0.4088, 0.3241, 0.0638], ["O", 0.6812, 0.1642, 0.0169], ["O", 0.9284, 0.1735, 0.6321], ["N", 0.9709, 0.4145, 0.4118], ["O", 0.7409, 0.7, 0.0565], ["In", 0.1034, 0.3753, 0.7479], ["Al", 0.6571, 0.9864, 0.8355], ["Al", 0.7377, 0.6376, 0.4054], ["O", 0.8523, 0.7017, 0.4876], ["Al", 0.5465, 0.4658, 0.8194], ["Al", 0.724, 0.6614, 0.9045], ["Al", 0.8654, 0.8549, 0.4736], ["Al", 0.6168, 0.8036, 0.0566], ["O", 0.2402, 0.4665, 0.3667], ["N", 0.7744, 0.2799, 0.8289], ["O", 0.9635, 0.77, 0.1591], ["Al", 0.209, 0.2097, 0.2103], ["Al", 0.8594, 0.6592, 0.1517], ["O", 0.9894, 0.9035, 0.5542], ["O", 0.574, 0.9281, 0.7226], ["Al", 0.9926, 0.5241, 0.9682], ["O", 0.8721, 0.4358, 0.6513], ["N", 0.189, 0.2135, 0.7901], ["O", 0.3247, 0.7034, 0.9547], ["In", 0.8744, 0.4229, 0.2518], ["O", 0.5266, 0.204, 0.3334], ["Al", 0.2507, 0.1596, 0.6534], ["Al", 0.5687, 0.476, 0.5505], ["O", 0.9925, 0.6914, 0.6896], ["O", 0.9503, 0.5369, 0.112], ["O", 0.6895, 0.5148, 0.4717], ["Al", 0.3122, 0.8836, 0.6756], ["O", 0.136, 0.2433, 0.3415], ["O", 0.1145, 0.4529, 0.5896], ["Al", 0.0814, 0.7873, 0.6166], ["Al", 0.7216, 0.0644, 0.5946], ["In", 0.8659, 0.3073, 0.5144], ["O", 0.2636, 0.4251, 0.83], ["N", 0.4644, 0.5039, 0.2873], ["O", 0.7269, 0.1198, 0.2145], ["O", 0.7093, 0.3325, 0.2892], ["O", 0.6752, 0.9292, 0.9689], ["O", 0.3782, 0.1192, 0.4821]]}, "run_times": ["r²SCAN and HSE06 on the channel's crystal in our DFT code (4 atoms): 11 s on 16 vCPUs (Intel Xeon).", "melt, quench and vibrations of the glass with PET-MAD, 6 runs (124 atoms): 2,678 to 4,357 s each on 4 vCPUs (AMD EPYC).", "r²SCAN relaxation of the glass in our DFT code, 6 runs (124 atoms): 111 to 224 s each on 16 vCPUs (AMD EPYC, Intel Xeon).", "levels of the glass in our DFT code, once with HSE06 and twice with dielectric-dependent PBE0, 6 runs (124 atoms): 157 to 560 s each on 16 vCPUs (AMD EPYC, Intel Xeon).", "melt and quench of the insulator on the channel with PET-MAD, 10 runs (308 atoms): 1,032 to 2,370 s each on 16 vCPUs (AMD EPYC, Intel Xeon).", "r²SCAN relaxation of the stack in our DFT code, 10 runs (398 atoms): 231 to 780 s each on 16 vCPUs (AMD EPYC, Intel Xeon)."]}